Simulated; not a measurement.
{"formula": "C9H6FeO8", "space_group": "P-1", "property": "Mössbauer parameters", "of": {"nucleus": "57Fe"}, "method": {"name": "r²SCAN+rVV10", "program": "dft", "known_error": "In our tests its isomer shifts missed 37 measured ones by 0.07 mm/s on average, and its splittings were typically a quarter off, but far more in FeSi, FeP and FeSe and where d orbitals are nearly degenerate."}, "notes": ["The parameters are for atoms at rest. Velocities are for the γ ray of 14.41 keV. The splitting has the sign of eQVzz, for the excited level's tabulated quadrupole moment Q of +160 mb (Stone, IAEA, INDC(NDS)-0833, 2021).", "The isomer shift is against α-iron, at room temperature, from the density at the nucleus by a straight line that is fitted to the measured shifts of 37 sites.", "The remaining notes are on the crystal's structure and ground state.", "In a crystal of molecules, the gap in r²SCAN+rVV10 was typically 35 to 45% narrower than by G₀W₀ in our tests."], "values": {"sites": {"Fe": {"isomer_shift_mm_per_s": -0.31, "quadrupole_splitting_mm_per_s": 0.46, "Vzz_1e21_V_per_m2": 2.69, "asymmetry": 0.36, "Vzz_axis": "towards a neighbouring C"}}}, "structure": {"cell": {"a": 6.255, "b": 8.768, "c": 10.571, "alpha": 86.94, "beta": 89.04, "gamma": 68.75}, "sites": [["Fe", "2i", 0.159, 0.2203, 0.321], ["H", "2i", 0.0518, 0.8096, 0.0674], ["H", "2i", 0.1286, 0.1616, 0.7961], ["H", "2i", 0.2064, 0.0139, 0.9265], ["H", "2i", 0.401, 0.5658, 0.1118], ["H", "2i", 0.4478, 0.5921, 0.2765], ["H", "2i", 0.4895, 0.2852, 0.8438], ["C", "2i", -0.002, 0.7896, 0.5363], ["C", "2i", 0.0459, 0.8825, 0.7553], ["C", "2i", 0.0641, 0.1008, 0.8719], ["C", "2i", 0.0898, 0.5544, 0.7143], ["C", "2i", 0.2488, 0.5262, 0.8322], ["C", "2i", 0.2597, 0.2362, 0.161], ["C", "2i", 0.3244, 0.3249, 0.3921], ["C", "2i", 0.3807, 0.0223, 0.3498], ["C", "2i", 0.4891, 0.4083, 0.8201], ["O", "2i", 0.072, 0.9831, 0.1817], ["O", "2i", 0.0979, 0.8025, 0.4479], ["O", "2i", 0.11, 0.4344, 0.6579], ["O", "2i", 0.1629, 0.5862, 0.9296], ["O", "2i", 0.2531, 0.834, 0.7462], ["O", "2i", 0.3427, 0.2315, 0.0639], ["O", "2i", 0.4249, 0.3914, 0.4391], ["O", "2i", 0.4749, 0.1005, 0.63]], "relaxed_in": "r²SCAN+rVV10", "starting_structure": "a measured one from the Crystallography Open Database"}, "ground_state": {"method": "r²SCAN+rVV10", "program": "dft", "energy_above_hull_meV_per_atom": 334, "magnetic_order": "none"}, "notes_on_the_results": {"notes": ["By Löwdin's projections, Fe's d orbitals hold 6.85 electrons, and dxy + dx²−y² − (dxz + dyz)/2 − dz² is +0.13, with z along the axis of Vzz. These counts move charge from anions to cations, so they compare only between sites with like neighbours, and to about 0.03 electron. A positive imbalance makes Vzz more positive, but uneven p orbitals, which aren't counted, often outweigh it."]}, "run_times": {"this_property": ["r²SCAN+rVV10 single point with electric field gradients (48 atoms, 80 k-points): 42 s on 16 vCPUs (Intel Xeon).", "r²SCAN+rVV10 single point (48 atoms, 80 k-points): 68 s on 16 vCPUs (Intel Xeon).", "Together these used 29 vCPU-minutes."]}}